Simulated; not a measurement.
{"formula": "Bi6ScNb3O18", "space_group": "P1", "property": "refractive index and optical absorption", "method": {"name": "r²SCAN by independent particles, moved to HSE06's gap, without excitons, local fields, phonons or spin–orbit coupling", "program": "dft", "known_error": "In our tests on 54 crystals with direct gaps over 1.2 eV, it missed the refractive index measured below the gap by 3% on average, while Abbe numbers were about a quarter too high, and absorption near the edge was often only half the measured."}, "notes": ["If p, d or f levels of Bi form a band edge, spin–orbit coupling mixes them, which can brighten a weak or forbidden transition, though not one that parity forbids, and can shrink the spread between polarisations.", "The onsets share the error of HSE06's gap. In our tests on 25 oxides of early transition metals to which it gave 2 to 4 eV, HSE06 missed the measured gap, mostly an edge of absorption, by 0.4 eV on average, and was usually too wide.", "Coordinates of k are in the reciprocal axes of the conventional cell."], "caution": "Some of these results are doubtful; see the notes after them.", "values": {"refractive_index_at_long_wavelengths": 2.3, "electronic_permittivity": 5.31, "refractive_index_at_589_nm": 2.38, "refractive_index_at_589_nm_by_polarisation": {"at 33° from c": 2.35, "at 32° from b": 2.38, "at 8° from a": 2.42}, "birefringence_at_long_wavelengths": 0.058, "birefringence_at_589_nm": 0.068, "abbe_number": 24, "onset_of_direct_absorption_at_1_per_μm_eV": 4.4, "onset_above_band_gap_eV": 0.59, "onset_of_direct_absorption_at_10_per_μm_eV": 4.79, "direct_absorption_at_589_nm_per_μm": 0, "efficiency_of_an_ideal_solar_cell_0.5_μm_thick_by_direct_absorption_percent": 0.0}, "structure": {"cell": {"a": 5.476, "b": 5.544, "c": 13.185, "alpha": 90.17, "beta": 101.79, "gamma": 90.32}, "sites": [["Bi", "1a", 0, 0, 0], ["Bi", "1a", 0.0317, 0.5111, 0.1928], ["Bi", "1a", 0.2593, 0.5137, 0.608], ["Bi", "1a", 0.436, 0.4673, 0.9967], ["Bi", "1a", 0.5877, 0.9864, 0.1987], ["Bi", "1a", 0.7403, 0.013, 0.6084], ["Sc", "1a", 0.3303, 0.0721, 0.7713], ["Nb", "1a", 0.1632, 0.0605, 0.4245], ["Nb", "1a", 0.6621, 0.5616, 0.4254], ["Nb", "1a", 0.8391, 0.5747, 0.7738], ["O", "1a", 0.0181, 0.0687, 0.2858], ["O", "1a", 0.0147, 0.3102, 0.7222], ["O", "1a", 0.0867, 0.7913, 0.7222], ["O", "1a", 0.2358, 0.2785, 0.099], ["O", "1a", 0.2644, 0.7705, 0.0996], ["O", "1a", 0.3254, 0.1157, 0.5934], ["O", "1a", 0.3349, 0.1011, 0.9215], ["O", "1a", 0.3681, 0.3761, 0.4198], ["O", "1a", 0.4535, 0.8793, 0.4226], ["O", "1a", 0.5232, 0.406, 0.7612], ["O", "1a", 0.6506, 0.8886, 0.7609], ["O", "1a", 0.6597, 0.6135, 0.5897], ["O", "1a", 0.6631, 0.5993, 0.2859], ["O", "1a", 0.7423, 0.2771, 0.1003], ["O", "1a", 0.7749, 0.7751, 0.1024], ["O", "1a", 0.9036, 0.3138, 0.4636], ["O", "1a", 0.9621, 0.8127, 0.4681], ["O", "1a", 0.9676, 0.5705, 0.9127]], "relaxed_in": "r²SCAN", "starting_structure": "a guess, made by putting other elements into another crystal's structure, and relaxing or resizing it with learned potentials"}, "ground_state": {"method": "r²SCAN", "program": "dft", "energy_above_hull_meV_per_atom": 0, "magnetic_order": "none"}, "notes_on_the_results": {"notes": ["Every transition is moved up by 0.89 eV, which makes the least direct gap 4.00 eV, as in HSE06. The band gap in HSE06 is 3.81 eV, and without phonons nothing is absorbed between the two.", "The transition across r²SCAN's least direct gap, at a point near k = (−0.11, 0.01, 0.13), is weak: its Kane energy 2|p|²/m is 0.06 eV, as a mean over polarisations. The first transition at that point whose mean Kane energy is 1 eV or more lies 1.38 eV higher.", "Direct absorption that is under 1 per μm, but can still matter in a thick piece, begins at the least direct gap of 4.00 eV.", "Some polarisation reaches 1 per μm at 4.02 eV, and at 4.59 eV all of them do, a spread of 0.56 eV. The first polarisation lies at 48° from a and the last nearly perpendicular to the ac plane, 50° apart.", "Up to 11 eV, the mean ε₂, smoothed by 0.1 eV, has a peak of 8.8 at 6.5 eV.", "Spin–orbit coupling, which is left out, narrows the least direct gap by 0.12 eV, and may move the onsets by as much.", "The remaining notes are on the crystal's structure and ground state.", "Without spin–orbit coupling, a wide gap in r²SCAN of an oxide of Bi is typically within about 10% of the measured edge of absorption."]}, "run_times": {"this_property": ["HSE06 single point with band energies (28 atoms, 30 k-points, bands at 9 k-points): 2.5 min on 16 vCPUs (AMD EPYC).", "r²SCAN single point with independent-particle optics, 2 runs (28 atoms, 50 k-points): 34 s (1 k-point for the optics, 64 empty bands) and 10 min (104 empty bands, k·p interpolation between the k-points) on 16 vCPUs (AMD EPYC).", "Together these used 3.5 vCPU-hours."]}}